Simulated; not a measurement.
{"material": "amorphous SiO₂/largely crystalline HfO₂ with an oxide layer of 75% Mo and 25% V", "family": "dipole layers between amorphous silica and largely crystalline hafnia", "design": {"dopant": "V", "codopant": "Mo", "share": 75}, "added_cations_1e14_per_cm2": {"Mo": 5.44, "V": 1.81}, "method": "Learned potentials made this structure. NEP89 quenched the two films, and PET-MAD relaxed them, and then, with every mass set to 25 u, melted the middle of the stack at 5000 K, held it at 3200 K for 4.5 ps, cooled it to 1400 K in 9 ps and then to 100 K, and relaxed it. r²SCAN at 500 eV (PAW, Γ point, dipole correction) then relaxed it for up to 12 steps, towards 0.12 eV/Å. Atoms tagged 0 stayed where the potentials put them, and those tagged 2 moved as one body. The undoped stacks' and crystalline oxides' values were calculated beforehand in the DFT code, with the same PAW files. A threshold shift is the vacuum step of a blank, which is the same stack with a layer of HfO₂, less this stack's.", "check_against_measurements": "This method missed its check: for six elements, differences between mean shifts were 0.32 V off, where 0.25 was allowed and predicting no change gives 0.44. That supports a large change's direction, and not its size. The other quantities are unchecked. No measured shift was compared for Mo. No measured shift was compared for V.", "limits": "There is no silicon channel, gate metal or fixed charge, and the layer was put at the interface by hand. The potentials have no explicit long-range electrostatics. PET-MAD's energies favour large dipoles more than r²SCAN's do, so it probably exaggerates differences between layers. The slab's free faces can set its gap. The melt's height is fixed by an assumed volume for each oxide, which the added thickness mostly repeats.", "note": "This is one small glass. Its step scatters from glass to glass by 0.6 to 1.2 V, depending on the layer, so only the mean of many is a prediction. A state's shares are as the DFT code divides it among the atoms, and another division would give other shares.", "zero_of_the_shifts": "The blank only adds HfO₂ to HfO₂, which should shift nothing, yet its vacuum step lies 0.26 ± 0.05 V from that of the stack with no layer, for an unknown cause. So the zero of these shifts is unsure by about that much, and those from the blank were mostly more negative than the measured ones. This layer's mean shift is negative from the blank and positive from the stack with no layer, so the calculation doesn't show which way it moves a threshold.", "threshold_shift_of_all_cells_V": {"mean": -0.216, "standard_error": 0.086, "cells": 121, "mean_from_the_stack_with_no_layer": 0.033}, "left_out_of_the_mean_because": "the gap was under 0.2 eV", "r2SCAN": {"vacuum_step_hafnia_less_silica_eV": -2.696, "slab_gap_eV": 0.029, "highest_filled_state_shares": {"Si": 0.05, "O": 0.94, "Hf": 0.0, "Mo": 0.0, "V": 0.0}, "lowest_empty_state_shares": {"Si": 0.0, "O": 0.31, "Hf": 0.02, "Mo": 0.29, "V": 0.39}, "threshold_shift_V": 1.448, "largest_force_left_eV_per_angstrom": 0.053, "dopants": {"Mo": {"effective_coordination_number": 4.05, "oxygen_bond_angstrom": 1.799, "share_of_its_oxygens_on_Si": 0.12, "share_of_its_oxygens_on_Hf": 0.5}, "V": {"effective_coordination_number": 4.0, "oxygen_bond_angstrom": 1.748, "share_of_its_oxygens_on_Si": 0.11, "share_of_its_oxygens_on_Hf": 0.56}}, "Si_O_Si_bridges": 45, "oxygens_on_one_Si": 6, "O_O_bonds": 0}, "structure_from_the_learned_potentials": {"cell_angstrom": [10.5, 10.5, 31.0], "elements": "Si O O O O O O Si O Si O O Si O Si Si O O O O O O O Si O Si Si Si O Si O O Si O Si O O O Si Si O O O O O O Si Si O O O O O O Si Si O O O O O Si Si O O O O Si O Si O Si Hf O O Hf O O Hf Hf Hf O O Hf O O Hf O O O O O O Hf Hf O O Hf O O O O O O O O Hf O O Hf O O Hf Hf O O Hf O O O O O O Hf O Hf O O O Hf O O O Hf Hf Hf Hf O O O O O Hf Hf O O Mo Mo O O O O O O O O V O O Mo O Mo O V O O O O Mo O O Mo O O O", "tags": "1110101010101110100110010101011000111110100101100001110011010011010000012111122211122211212122121112111211122212212212112221211112122121212122221111111111111111111111111111111", "positions_angstrom": [[8.26, 3.582, 11.906], [2.894, 10.315, 11.303], [10.233, 6.705, 12.2], [4.388, 4.452, 6.345], [2.886, 7.94, 12.091], [7.135, 4.186, 6.277], [1.838, 2.114, 11.96], [8.097, 5.47, 6.653], [1.435, 6.948, 14.496], [2.338, 1.19, 6.089], [6.356, 1.346, 10.087], [5.652, 2.505, 7.722], [5.888, 7.475, 9.825], [7.188, 6.55, 10.083], [8.381, 4.857, 14.564], [0.326, 8.301, 8.714], [8.32, 8.521, 12.166], [5.387, 7.601, 8.322], [7.51, 8.94, 7.256], [6.566, 0.006, 12.442], [1.426, 4.854, 13.236], [2.685, 3.723, 8.057], [7.8, 0.941, 7.846], [0.377, 2.135, 11.107], [9.202, 10.196, 5.7], [6.165, 1.386, 11.702], [0.176, 9.542, 6.032], [0.382, 6.132, 13.557], [9.549, 5.746, 5.952], [3.173, 1.405, 11.358], [7.425, 5.493, 15.676], [5.148, 8.707, 6.06], [6.307, 1.23, 8.494], [0.181, 9.492, 7.646], [1.98, 9.001, 11.205], [0.983, 6.409, 19.663], [9.68, 8.112, 9.882], [4.67, 6.82, 10.653], [7.369, 5.126, 9.361], [5.132, 10.328, 6.317], [7.23, 2.409, 12.346], [1.743, 5.409, 6.117], [5.978, 4.854, 8.558], [9.839, 3.223, 11.836], [0.517, 6.892, 7.924], [3.426, 1.887, 9.819], [4.352, 7.282, 12.156], [0.481, 6.482, 6.35], [0.49, 7.967, 5.564], [2.345, 2.781, 5.631], [3.814, 0.568, 5.771], [6.327, 8.912, 10.419], [1.68, 8.576, 9.653], [10.138, 0.752, 10.932], [2.765, 4.144, 6.486], [6.256, 7.944, 6.992], [7.77, 4.028, 10.434], [5.641, 8.08, 12.762], [8.501, 5.274, 8.228], [4.608, 1.722, 12.062], [6.557, 0.323, 5.654], [7.849, 10.387, 6.585], [6.778, 8.995, 11.982], [0.545, 9.055, 11.97], [1.267, 0.123, 5.459], [0.914, 2.679, 9.64], [5.297, 0.058, 7.942], [2.272, 2.344, 8.802], [1.971, 1.234, 7.672], [5.749, 4.013, 7.168], [7.004, 6.656, 6.373], [9.768, 8.148, 11.52], [9.985, 2.173, 25.105], [1.922, 7.526, 21.759], [9.301, 9.356, 20.476], [8.315, 7.458, 20.428], [9.849, 3.772, 21.947], [3.587, 3.922, 25.532], [2.144, 7.42, 24.01], [4.735, 5.67, 25.098], [8.078, 0.34, 19.746], [4.524, 7.562, 21.381], [9.856, 7.393, 21.854], [9.983, 5.672, 25.114], [5.985, 5.671, 23.513], [6.027, 0.42, 25.48], [5.703, 2.118, 21.4], [7.113, 3.899, 21.798], [8.835, 7.423, 25.541], [4.578, 3.81, 21.541], [8.838, 0.429, 25.54], [7.196, 0.397, 21.7], [8.836, 3.921, 25.536], [4.734, 9.167, 25.104], [5.615, 9.26, 21.477], [0.734, 9.165, 23.529], [5.921, 4.15, 17.659], [7.106, 5.693, 17.652], [4.337, 8.917, 19.201], [0.778, 3.924, 25.478], [9.492, 1.705, 20.392], [3.72, 5.579, 20.172], [6.872, 8.967, 19.837], [3.262, 9.169, 23.716], [1.743, 0.212, 17.027], [1.35, 0.374, 21.89], [8.554, 3.61, 20.34], [8.514, 2.173, 23.716], [0.778, 0.422, 25.478], [7.4, 7.422, 24.007], [6.654, 5.991, 19.761], [3.586, 7.42, 25.531], [9.985, 9.171, 25.116], [0.336, 5.554, 21.508], [8.513, 9.174, 23.729], [3.259, 5.67, 23.715], [5.912, 2.231, 17.849], [0.741, 2.171, 23.523], [1.909, 4.021, 21.719], [7.032, 2.232, 19.773], [0.733, 5.675, 23.527], [3.265, 2.169, 23.722], [6.028, 3.927, 25.479], [0.676, 2.26, 21.411], [3.587, 0.418, 25.535], [0.523, 9.054, 21.483], [4.081, 1.547, 17.092], [4.626, 2.409, 19.524], [4.608, 0.428, 21.5], [7.401, 0.423, 24.012], [7.024, 7.417, 21.951], [8.512, 5.673, 23.726], [6.026, 7.417, 25.475], [5.518, 5.689, 21.367], [7.398, 3.923, 24.007], [2.962, 7.376, 19.946], [4.733, 2.17, 25.111], [2.834, 8.717, 15.709], [5.987, 2.177, 23.528], [0.202, 4.008, 19.513], [0.777, 7.422, 25.488], [5.988, 9.166, 23.522], [2.149, 3.92, 24.006], [2.15, 0.419, 24.008], [8.614, 4.435, 18.276], [8.172, 1.961, 17.522], [10.256, 5.497, 18.486], [3.016, 5.091, 14.173], [1.409, 9.107, 19.498], [5.0, 9.608, 16.562], [6.527, 0.192, 18.263], [8.819, 0.35, 15.242], [9.064, 5.587, 20.506], [7.944, 4.752, 13.007], [9.752, 5.689, 14.59], [6.292, 7.636, 17.59], [2.185, 7.292, 16.23], [8.973, 6.938, 18.374], [3.533, 3.537, 14.455], [0.644, 9.593, 17.897], [6.311, 1.762, 15.724], [3.544, 0.133, 16.156], [2.713, 7.281, 17.839], [5.693, 9.076, 18.172], [9.601, 10.332, 18.129], [2.086, 2.156, 19.99], [8.792, 3.292, 14.968], [3.548, 0.598, 14.56], [3.217, 3.563, 19.922], [0.647, 5.547, 17.028], [0.469, 8.244, 16.809], [8.083, 1.784, 15.756], [2.906, 4.091, 18.361], [3.302, 5.863, 15.789], [4.215, 5.915, 13.076]]}, "structure_after_r2SCAN": {"cell_angstrom": [10.5, 10.5, 31.0], "elements": "Si O O O O O O Si O Si O O Si O Si Si O O O O O O O Si O Si Si Si O Si O O Si O Si O O O Si Si O O O O O O Si Si O O O O O O Si Si O O O O O Si Si O O O O Si O Si O Si Hf O O Hf O O Hf Hf Hf O O Hf O O Hf O O O O O O Hf Hf O O Hf O O O O O O O O Hf O O Hf O O Hf Hf O O Hf O O O O O O Hf O Hf O O O Hf O O O Hf Hf Hf Hf O O O O O Hf Hf O O Mo Mo O O O O O O O O V O O Mo O Mo O V O O O O Mo O O Mo O O O", "tags": "1110101010101110100110010101011000111110100101100001110011010011010000012111122211122211212122121112111211122212212212112221211112122121212122221111111111111111111111111111111", "positions_angstrom": [[8.206, 3.484, 11.834], [2.891, 10.262, 11.343], [10.077, 6.694, 12.108], [4.388, 4.452, 6.345], [2.865, 7.868, 12.091], [7.135, 4.186, 6.277], [1.778, 2.046, 11.96], [8.097, 5.47, 6.653], [1.364, 6.686, 14.394], [2.338, 1.19, 6.089], [6.314, 1.3, 10.094], [5.652, 2.505, 7.722], [5.873, 7.426, 9.819], [7.174, 6.506, 10.112], [8.282, 4.757, 14.444], [0.326, 8.301, 8.714], [8.279, 8.575, 12.155], [5.387, 7.601, 8.322], [7.51, 8.94, 7.256], [6.418, -0.054, 12.466], [1.357, 4.854, 12.897], [2.685, 3.723, 8.057], [7.8, 0.941, 7.846], [0.349, 2.071, 11.059], [9.202, 10.196, 5.7], [6.089, 1.332, 11.698], [0.176, 9.542, 6.032], [0.26, 6.006, 13.37], [9.549, 5.746, 5.952], [3.126, 1.362, 11.367], [7.332, 5.424, 15.543], [5.148, 8.707, 6.06], [6.307, 1.23, 8.494], [0.181, 9.492, 7.646], [1.96, 8.959, 11.225], [0.794, 6.287, 19.538], [9.646, 8.159, 9.852], [4.637, 6.757, 10.612], [7.369, 5.101, 9.353], [5.132, 10.328, 6.317], [7.198, 2.318, 12.336], [1.743, 5.409, 6.117], [5.978, 4.854, 8.558], [9.781, 3.127, 11.805], [0.517, 6.892, 7.924], [3.392, 1.849, 9.835], [4.323, 7.189, 12.118], [0.481, 6.482, 6.35], [0.49, 7.967, 5.564], [2.345, 2.781, 5.631], [3.814, 0.568, 5.771], [6.272, 8.866, 10.428], [1.667, 8.544, 9.673], [10.183, 0.669, 10.822], [2.765, 4.144, 6.486], [6.256, 7.944, 6.992], [7.737, 3.929, 10.363], [5.612, 7.971, 12.75], [8.501, 5.274, 8.228], [4.553, 1.721, 12.076], [6.557, 0.323, 5.654], [7.849, 10.387, 6.585], [6.71, 8.953, 11.986], [0.53, 8.992, 12.003], [1.267, 0.123, 5.459], [0.911, 2.69, 9.636], [5.297, 0.058, 7.942], [2.272, 2.344, 8.802], [1.971, 1.234, 7.672], [5.749, 4.013, 7.168], [7.004, 6.656, 6.373], [9.709, 8.189, 11.482], [9.747, 2.057, 24.95], [1.704, 7.422, 21.629], [9.08, 9.264, 20.354], [8.105, 7.356, 20.274], [9.628, 3.649, 21.782], [3.349, 3.806, 25.377], [1.906, 7.304, 23.855], [4.497, 5.554, 24.943], [7.87, 0.233, 19.556], [4.32, 7.421, 21.293], [9.641, 7.281, 21.7], [9.745, 5.556, 24.959], [5.747, 5.555, 23.358], [5.789, 0.304, 25.324], [5.491, 1.991, 21.236], [6.899, 3.795, 21.641], [8.597, 7.307, 25.385], [4.352, 3.68, 21.419], [8.6, 0.313, 25.385], [6.971, 0.291, 21.55], [8.598, 3.805, 25.38], [4.496, 9.052, 24.949], [5.402, 9.138, 21.29], [0.496, 9.05, 23.373], [5.721, 4.058, 17.489], [6.902, 5.599, 17.492], [4.153, 8.797, 19.147], [0.54, 3.808, 25.323], [9.292, 1.596, 20.201], [3.531, 5.454, 20.028], [6.684, 8.858, 19.679], [3.024, 9.053, 23.561], [1.469, 0.162, 16.901], [1.121, 0.263, 21.74], [8.344, 3.505, 20.156], [8.276, 2.057, 23.561], [0.54, 0.306, 25.323], [7.162, 7.306, 23.852], [6.446, 5.876, 19.606], [3.348, 7.304, 25.376], [9.748, 9.056, 24.96], [0.107, 5.435, 21.366], [8.275, 9.058, 23.574], [3.021, 5.555, 23.56], [5.689, 2.136, 17.666], [0.503, 2.055, 23.368], [1.686, 3.919, 21.56], [6.832, 2.124, 19.61], [0.495, 5.559, 23.372], [3.027, 2.053, 23.567], [5.79, 3.811, 25.324], [0.455, 2.14, 21.239], [3.349, 0.302, 25.38], [0.301, 8.943, 21.326], [3.866, 1.44, 16.94], [4.434, 2.327, 19.369], [4.397, 0.313, 21.343], [7.163, 0.307, 23.857], [6.814, 7.296, 21.796], [8.274, 5.558, 23.57], [5.788, 7.301, 25.319], [5.323, 5.553, 21.218], [7.16, 3.808, 23.852], [2.784, 7.263, 19.853], [4.496, 2.054, 24.956], [2.583, 8.643, 15.623], [5.75, 2.061, 23.373], [-0.022, 3.887, 19.346], [0.539, 7.307, 25.333], [5.75, 9.05, 23.366], [1.911, 3.804, 23.851], [1.912, 0.303, 23.852], [8.414, 4.346, 18.11], [7.948, 1.84, 17.36], [10.068, 5.404, 18.349], [2.835, 5.122, 14.018], [1.171, 8.988, 19.342], [4.726, 9.504, 16.473], [6.276, 0.094, 18.135], [8.564, 0.245, 15.074], [8.858, 5.477, 20.349], [7.842, 4.683, 12.894], [9.693, 5.517, 14.451], [6.122, 7.553, 17.444], [2.072, 7.151, 16.162], [8.802, 6.841, 18.244], [3.171, 3.548, 14.443], [0.397, 9.492, 17.749], [6.087, 1.726, 15.553], [3.252, 0.044, 16.01], [2.543, 7.17, 17.774], [5.454, 8.977, 18.013], [9.312, 10.166, 17.963], [1.892, 2.038, 19.853], [8.65, 3.196, 14.868], [3.272, 0.525, 14.421], [3.008, 3.456, 19.781], [0.521, 5.478, 16.924], [0.281, 8.131, 16.691], [7.862, 1.694, 15.586], [2.704, 3.966, 18.214], [3.279, 5.93, 15.653], [4.182, 5.781, 12.986]]}, "run_times": ["melt and quench of 2 cells with the learned potential PET-MAD, 64 runs (175 atoms): 3,344 to 6,126 s each on 4 vCPUs (AMD EPYC, Intel Xeon).", "r²SCAN relaxation, 128 runs (175 atoms): 108 to 1,922 s each on 16 vCPUs (AMD EPYC, Intel Xeon).", "HSE06 single point, 3 runs (175 atoms): 608 to 1,364 s each on 16 vCPUs (AMD EPYC, Intel Xeon)."]}